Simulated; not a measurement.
{"formula": "Hf2Al3Ge3", "space_group": "P-4m2", "property": "relaxed structure and formation energy", "method": {"name": "r²SCAN", "program": "dft", "known_error": "On alloys and other crystals with few anions or none in our tests, it missed measured formation enthalpies by 0.05 eV per atom and volumes by 1.5% on average. Its competing phases and elements may have used any of our builds. Put on one zero, their energies agreed within 0.13 meV per atom in nine of ten, but about one magnetic run in fifty ended in another state."}, "notes": ["A learned potential took the relaxation's first steps, and DFT finished it. No distortion of lower symmetry was looked for, except any that an order of spins or orbitals brings, so the crystal may be unstable against one.", "The values with spin–orbit coupling rest on a further run, with no atom moved. All the others leave it out.", "The hull is built from a list of measured and predicted phases of these elements, in the same method. Most of those were relaxed by a learned potential and then loosely by DFT, which in a few left the potential's cell as it was.", "In our tests the cohesive energies of 22 transition metals missed by 0.4 eV per atom on average, and a compound carries its elements' errors in proportion.", "The states at the Fermi level are averaged over about 0.1 eV.", "A label such as Al1 counts that element's sites, in the structure's order.", "The formation energy is relative to hcp Hf, fcc Al and diamond Ge.", "Our list of phases has no other structure of this formula, so none was compared."], "values": {"formation_energy_eV_per_atom": -0.329, "energy_above_hull_meV_per_atom": 78, "cohesive_energy_eV_per_atom": 4.72, "band_gap_eV": 0.0, "states_at_fermi_level_per_eV_per_atom": 0.4, "unenhanced_sommerfeld_coefficient_mJ_per_K2_per_mol_of_atoms": 0.94, "density_g_per_cm3": 8.0, "volume_Å3_per_atom": 17.01, "magnetic_order": "none", "formation_energy_with_spin_orbit_eV_per_atom": -0.327, "band_gap_with_spin_orbit_eV": 0.0, "states_at_fermi_level_with_spin_orbit_per_eV_per_atom": 0.39, "dimensions_of_bonding": 3, "is_polar": false, "nearest_neighbours_Å": {"Al–Al": 2.72, "Al–Ge": 2.72, "Hf–Ge": 2.73}, "neighbours": {"Hf": "6 Ge (4 at 2.73 and 2 at 2.95 Å) and 6 Al (2 at 2.95 and 4 at 3.05 Å) [cuboctahedron]", "Al1": "4 Al at 2.72 Å, 4 Ge at 2.83 Å and 4 Hf at 3.05 Å [cuboctahedron]", "Al2": "4 Al at 2.72 Å, 4 Ge at 2.83 Å and 4 Hf at 3.05 Å [cuboctahedron]", "Al3": "8 Ge (4 at 2.72 and 4 at 3.18 Å) and 4 Hf at 2.95 Å [distorted cuboctahedron]", "Ge1": "4 Al at 2.72 Å and 4 Hf at 2.95 Å", "Ge2": "4 Hf at 2.73 Å, 6 Al (4 at 2.83 and 2 at 3.18 Å) and 2 Ge at 3.18 Å [cuboctahedron]"}, "shortest_distances_of_other_pairs_Å": {"Hf–Hf": 3.84}, "lowest_mixture_of_other_formulas": [{"formula": "HfAl3", "space_group": "I4/mmm", "share_of_atoms": 0.438, "formation_energy_eV_per_atom": -0.439, "structure_is_from": "the Materials Project"}, {"formula": "Hf3AlGe5", "space_group": "Amm2", "share_of_atoms": 0.422, "formation_energy_eV_per_atom": -0.508, "structure_is_from": "the Materials Project"}, {"formula": "Ge", "share_of_atoms": 0.141}], "energy_above_that_mixture_meV_per_atom": 78}, "structure": {"cell": {"a": 3.844, "c": 9.206}, "sites": [["Hf", "2g", 0, 0.5, 0.2571], ["Al", "1a", 0, 0, 0], ["Al", "1b", 0.5, 0.5, 0], ["Al", "1c", 0.5, 0.5, 0.5], ["Ge", "1d", 0, 0, 0.5], ["Ge", "2g", 0, 0.5, 0.7748]], "relaxed_in": "r²SCAN", "before_relaxation": {"source": "a calculated one, made by putting other elements into a structure from the Materials Project or the Crystallography Open Database and relaxing it with the learned potential PET-OMat", "space_group": "P-4m2", "cell": {"a": 3.891, "c": 9.169}, "sites": [["Hf", "2g", 0, 0.5, 0.2567], ["Al", "1a", 0, 0, 0], ["Al", "1b", 0.5, 0.5, 0], ["Al", "1c", 0.5, 0.5, 0.5], ["Ge", "1d", 0, 0, 0.5], ["Ge", "2g", 0, 0.5, 0.77]]}}, "notes_on_the_results": {"notes": ["No lower state came from starting with parallel or opposed spins."]}, "run_times": {"relaxation_and_ground_state": ["r²SCAN single point, 8 runs: from 6 s (8 atoms, 256 k-points, light settings) to 44 s (32 atoms, 64 k-points, spin-polarised, light settings) on 4 vCPUs, summing to 3.1 min.", "r²SCAN relaxation (8 atoms, 294 k-points, 6 steps): 12 s on 4 vCPUs (Intel Xeon 6975P-C).", "r²SCAN single point with band energies (8 atoms, 294 k-points, bands at 160 k-points): 25 s on 4 vCPUs (AMD EPYC).", "r²SCAN single point with density of states (8 atoms, 128 k-points, 1,024-point k-mesh for the density of states): 11 s on 4 vCPUs (Intel Xeon 6975P-C).", "r²SCAN+SOC single point with density of states (8 atoms, 128 k-points, 1,024-point k-mesh for the density of states): 68 s on 4 vCPUs (Intel Xeon 6975P-C).", "Together these used 20 vCPU-minutes."]}}